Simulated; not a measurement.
{"formula": "Cu2HgSiTe2Se2", "space_group": "C2", "property": "Bader charges", "method": {"name": "r²SCAN+rVV10, with Bader's analysis of the density", "program": "our DFT code", "known_error": "In our tests on over 100 crystals, our DFT code's and VASP's mean charges of an element differed by 0.01 e in the median, and by about 0.3 e at most, in perchlorates, where our DFT code's match a calculation with all the electrons."}, "notes": ["A Bader charge is not an oxidation state: in a salt it's usually smaller, and in an alloy it also counts how the atoms share the space.", "Our own script averages the atoms' charges, and gives any maximum of the density on a bond between two like atoms of a non-metal or metalloid to those atoms.", "The values leave out spin–orbit coupling.", "The remaining notes are on the crystal's structure and ground state.", "The ground state's two gaps alone don't show whether spin–orbit coupling has inverted the bands.", "r²SCAN+rVV10 puts Cu's and Ag's filled d levels too high, so such a compound's gap is typically 0.6 to 1.1 eV too narrow, and can close."], "structure": {"cell": {"a": 12.661, "b": 5.932, "c": 5.909, "beta": 116.7}, "sites": [["Cu", "4c", 0.2499, 0, 0.2774], ["Hg", "2a", 0, 0.507, 0], ["Si", "2b", 0, 0.0332, 0.5], ["Te", "4c", 0.1391, 0.7859, 0.8607], ["Se", "4c", 0.1297, 0.2366, 0.4011]], "relaxed_in": "r²SCAN+rVV10", "starting_structure": "a calculated one from the Open Quantum Materials Database"}, "values": {"mean_charges_e": {"Cu": 0.32, "Hg": 0.28, "Si": 1.42, "Te": -0.34, "Se": -0.84}, "mean_basin_volumes_Å3": {"Cu": 15.9, "Hg": 27.0, "Si": 13.3, "Te": 34.0, "Se": 29.0}}, "ground_state": {"method": "r²SCAN+rVV10", "program": "our DFT code", "energy_above_hull_meV_per_atom": 31, "magnetic_order": "none"}, "run_times": {"this_property": ["Our DFT code, r²SCAN+rVV10 single point with Bader charges (8 atoms, 200 k-points): 40 s on 4 vCPUs (AMD EPYC)."]}}